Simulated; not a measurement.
{"formula": "ZrTi3Sb2As2", "space_group": "P3m1", "property": "Bader charges", "method": {"name": "r²SCAN, with Bader's analysis of the density", "program": "our DFT code", "known_error": "In our tests on over 100 crystals, our DFT code's and VASP's mean charges of an element differed by 0.01 e in the median, and by about 0.3 e at most, in perchlorates, where our DFT code's match a calculation with all the electrons."}, "notes": ["Sites are numbered by element in the order of the structure's list, and are given only where an element's atoms differ by 0.05 e or more.", "A Bader charge is not an oxidation state: in a salt it's usually smaller, and in an alloy it also counts how the atoms share the space.", "Our own script averages the atoms' charges, and gives any maximum of the density on a bond between two like atoms of a non-metal or metalloid to those atoms.", "Electrons between the atoms, as in an electride, count as an atom's unless the density has a maximum there.", "The values leave out spin–orbit coupling."], "values": {"mean_charges_e": {"Zr": 1.53, "Ti": 1.38, "Sb": -1.17, "As": -1.66}, "charges_of_unlike_sites_e": {"Sb1": -1.13, "Sb2": -1.22, "As1": -1.62, "As2": -1.69}, "mean_basin_volumes_Å3": {"Zr": 15.1, "Ti": 11.1, "Sb": 30.5, "As": 25.1}}, "structure": {"cell": {"a": 3.797, "c": 12.772}, "sites": [["Zr", "1a", 0, 0, 0], ["Ti", "1a", 0, 0, 0.293], ["Ti", "1b", "1/3", "2/3", 0.4993], ["Ti", "1b", "1/3", "2/3", 0.7793], ["Sb", "1a", 0, 0, 0.6391], ["Sb", "1b", "1/3", "2/3", 0.154], ["As", "1c", "2/3", "1/3", 0.3962], ["As", "1c", "2/3", "1/3", 0.8802]], "relaxed_in": "r²SCAN", "starting_structure": "a calculated one from the Open Quantum Materials Database"}, "ground_state": {"method": "r²SCAN", "program": "our DFT code", "energy_above_hull_meV_per_atom": 6, "magnetic_order": "none"}, "run_times": {"this_property": ["Our DFT code, r²SCAN single point with Bader charges (8 atoms, 676 k-points): 39 s on 4 vCPUs (AMD EPYC)."]}}